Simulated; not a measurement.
{"series": "Ions by the loss of OiPr from Sc(OiPr)2X, in the gas", "what_changes": "the ligand X", "about": "These values are gathered from the members' own records, and the series may have further members that aren't given here. A pair of members is compared in the methods that have both. The methods disagree on it if two put it in opposite orders, each by more than any stated margin, and it's otherwise too close to tell if one is within that margin. Signs are counted likewise. A percentage is null where the mean size is within the margin. Agreement between methods doesn't show that they're right.", "quantities": [{"quantity": "the threshold at 0 K of dissociative attachment, with the electron on what is lost, in eV", "methods_and_checks": ["A threshold is the least energy that an electron has to bring for the parts at rest, with no barrier or resonance calculated, and a negative one means that the step gives out energy. Single points in PySCF, in a triple-zeta basis with diffuse functions (quadruple zeta for CCSD(T)), on ωB97X-D3(BJ) structures, with a shared spin–orbit shift and, unless the value is vertical, zero-point energy. A member may never have been made. Each ion has the lowest form that any start reached. Other isomers weren't searched for, and may lie lower. Thresholds of attachment aren't checked against measurements."], "members": [{"member": "e⁻ + ScH(OiPr)2 → ScH(OiPr) + OiPr⁻ (X = H)", "ωB97M-V": 3.36, "PBE0-D3(BJ)": 3.3, "r²SCAN-D4": 3.26, "B2GP-PLYP-D3(BJ)": 3.47}, {"member": "e⁻ + Sc(NH2)(OiPr)2 → Sc(NH2)(OiPr) + OiPr⁻ (X = NH2, amido)", "ωB97M-V": 3.35, "PBE0-D3(BJ)": 3.25, "r²SCAN-D4": 3.23, "B2GP-PLYP-D3(BJ)": 3.4}, {"member": "e⁻ + Sc(OH)(OiPr)2 → Sc(OH)(OiPr) + OiPr⁻ (X = OH, hydroxo)", "ωB97M-V": 3.23, "PBE0-D3(BJ)": 3.15, "r²SCAN-D4": 3.12, "B2GP-PLYP-D3(BJ)": 3.28}], "agreement": {"margin": 0.05, "all methods": {"on_each_member's_sign": {"agree": 3, "disagree": 0}, "on_each_pair's_order": {"agree": 2, "disagree": 0, "too_close_to_tell": 1}}, "PBE0-D3(BJ) against ωB97M-V": {"on_each_member's_sign": {"agree": 3, "disagree": 0}, "on_each_pair's_order": {"agree": 2, "disagree": 0, "too_close_to_tell": 1}, "mean_difference": -0.08, "mean_absolute_difference_as_percent_of_the_mean_size": 2.4, "mean_absolute_difference_in_changes_between_members_as_percent_of_their_mean_size": 30.8}, "r²SCAN-D4 against ωB97M-V": {"on_each_member's_sign": {"agree": 3, "disagree": 0}, "on_each_pair's_order": {"agree": 2, "disagree": 0, "too_close_to_tell": 1}, "mean_difference": -0.11, "mean_absolute_difference_as_percent_of_the_mean_size": 3.3, "mean_absolute_difference_in_changes_between_members_as_percent_of_their_mean_size": 15.4}, "B2GP-PLYP-D3(BJ) against ωB97M-V": {"on_each_member's_sign": {"agree": 3, "disagree": 0}, "on_each_pair's_order": {"agree": 2, "disagree": 0, "too_close_to_tell": 1}, "mean_difference": 0.07, "mean_absolute_difference_as_percent_of_the_mean_size": 2.1, "mean_absolute_difference_in_changes_between_members_as_percent_of_their_mean_size": 46.2}}}, {"quantity": "the threshold at 0 K of dissociative ionisation, in eV", "methods_and_checks": ["A threshold is the least energy that an electron has to bring for the parts at rest, with no barrier or resonance calculated, and a negative one means that the step gives out energy. Single points in PySCF, in a triple-zeta basis with diffuse functions (quadruple zeta for CCSD(T)), on ωB97X-D3(BJ) structures, with a shared spin–orbit shift and, unless the value is vertical, zero-point energy. A member may never have been made. Each ion has the lowest form that any start reached. Other isomers weren't searched for, and may lie lower. The check that follows covers only the members that are marked as within it. On 16 measured thresholds of dissociative ionisation (of halomethanes, three hydrides and three carbonyls), ωB97M-V is off by a mean of 0.25 eV (2.1%), which passes the limit of 3% that was set beforehand, as do its trends."], "members": [{"member": "e⁻ + ScH(OiPr)2 → ScH(OiPr)⁺ + OiPr + 2 e⁻ (X = H)", "ωB97M-V": 11.03, "PBE0-D3(BJ)": 10.88, "r²SCAN-D4": 10.82, "B2GP-PLYP-D3(BJ)": 11.19}, {"member": "e⁻ + Sc(NH2)(OiPr)2 → Sc(NH2)(OiPr)⁺ + OiPr + 2 e⁻ (X = NH2, amido)", "ωB97M-V": 10.65, "PBE0-D3(BJ)": 10.48, "r²SCAN-D4": 10.39, "B2GP-PLYP-D3(BJ)": 10.81}, {"member": "e⁻ + Sc(OH)(OiPr)2 → Sc(OH)(OiPr)⁺ + OiPr + 2 e⁻ (X = OH, hydroxo)", "ωB97M-V": 10.66, "PBE0-D3(BJ)": 10.5, "r²SCAN-D4": 10.42, "B2GP-PLYP-D3(BJ)": 10.81}], "agreement": {"margin": 0.05, "all methods": {"on_each_member's_sign": {"agree": 3, "disagree": 0}, "on_each_pair's_order": {"agree": 2, "disagree": 0, "too_close_to_tell": 1}}, "PBE0-D3(BJ) against ωB97M-V": {"on_each_member's_sign": {"agree": 3, "disagree": 0}, "on_each_pair's_order": {"agree": 2, "disagree": 0, "too_close_to_tell": 1}, "mean_difference": -0.16, "mean_absolute_difference_as_percent_of_the_mean_size": 1.5, "mean_absolute_difference_in_changes_between_members_as_percent_of_their_mean_size": 5.3}, "r²SCAN-D4 against ωB97M-V": {"on_each_member's_sign": {"agree": 3, "disagree": 0}, "on_each_pair's_order": {"agree": 2, "disagree": 0, "too_close_to_tell": 1}, "mean_difference": -0.237, "mean_absolute_difference_as_percent_of_the_mean_size": 2.2, "mean_absolute_difference_in_changes_between_members_as_percent_of_their_mean_size": 13.2}, "B2GP-PLYP-D3(BJ) against ωB97M-V": {"on_each_member's_sign": {"agree": 3, "disagree": 0}, "on_each_pair's_order": {"agree": 2, "disagree": 0, "too_close_to_tell": 1}, "mean_difference": 0.157, "mean_absolute_difference_as_percent_of_the_mean_size": 1.5, "mean_absolute_difference_in_changes_between_members_as_percent_of_their_mean_size": 2.6}}}, {"quantity": "the threshold at 0 K of dissociative attachment, with the electron on what remains, in eV", "methods_and_checks": ["A threshold is the least energy that an electron has to bring for the parts at rest, with no barrier or resonance calculated, and a negative one means that the step gives out energy. Single points in PySCF, in a triple-zeta basis with diffuse functions (quadruple zeta for CCSD(T)), on ωB97X-D3(BJ) structures, with a shared spin–orbit shift and, unless the value is vertical, zero-point energy. A member may never have been made. Each ion has the lowest form that any start reached. Other isomers weren't searched for, and may lie lower. Thresholds of attachment aren't checked against measurements."], "members": [{"member": "e⁻ + ScH(OiPr)2 → ScH(OiPr)⁻ + OiPr (X = H)", "ωB97M-V": 4.45, "PBE0-D3(BJ)": 4.28, "r²SCAN-D4": 4.25, "B2GP-PLYP-D3(BJ)": 4.61}, {"member": "e⁻ + Sc(NH2)(OiPr)2 → Sc(NH2)(OiPr)⁻ + OiPr (X = NH2, amido)", "ωB97M-V": 4.4, "PBE0-D3(BJ)": 4.32, "r²SCAN-D4": 4.4, "B2GP-PLYP-D3(BJ)": 4.53}, {"member": "e⁻ + Sc(OH)(OiPr)2 → Sc(OH)(OiPr)⁻ + OiPr (X = OH, hydroxo)", "ωB97M-V": 4.28, "PBE0-D3(BJ)": 4.21, "r²SCAN-D4": 4.3, "B2GP-PLYP-D3(BJ)": 4.42}], "agreement": {"margin": 0.05, "all methods": {"on_each_member's_sign": {"agree": 3, "disagree": 0}, "on_each_pair's_order": {"agree": 1, "disagree": 1, "too_close_to_tell": 1}}, "PBE0-D3(BJ) against ωB97M-V": {"on_each_member's_sign": {"agree": 3, "disagree": 0}, "on_each_pair's_order": {"agree": 2, "disagree": 0, "too_close_to_tell": 1}, "mean_difference": -0.107, "mean_absolute_difference_as_percent_of_the_mean_size": 2.4, "mean_absolute_difference_in_changes_between_members_as_percent_of_their_mean_size": 58.8}, "r²SCAN-D4 against ωB97M-V": {"on_each_member's_sign": {"agree": 3, "disagree": 0}, "on_each_pair's_order": {"agree": 1, "disagree": 0, "too_close_to_tell": 2}, "mean_difference": -0.06, "mean_absolute_difference_as_percent_of_the_mean_size": 1.7, "mean_absolute_difference_in_changes_between_members_as_percent_of_their_mean_size": 129.4}, "B2GP-PLYP-D3(BJ) against ωB97M-V": {"on_each_member's_sign": {"agree": 3, "disagree": 0}, "on_each_pair's_order": {"agree": 2, "disagree": 0, "too_close_to_tell": 1}, "mean_difference": 0.143, "mean_absolute_difference_as_percent_of_the_mean_size": 3.3, "mean_absolute_difference_in_changes_between_members_as_percent_of_their_mean_size": 17.6}}}]}